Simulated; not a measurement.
{"formula": "Ni7Pt3", "space_group": "C2/m", "property": "magnetic ground state among collinear orders", "method": {"name": "r²SCAN", "program": "dft", "known_error": "On metals of V to Ni other than oxides and halides in our tests, it told rightly whether a magnet has a net moment or is an antiferromagnet in 82 of 96, made strong magnets' net moments 14% too large on average, and gave moments to 13 of 22 that have no magnetic order. Its competing phases and elements may have used one too. Put on one zero, their energies agreed within 0.13 meV per atom in nine of ten, but about one magnetic run in fifty ended in another state."}, "notes": ["The moments are spins alone, and a site's is that within a sphere whose radius is about 0.4 of its atom's shortest bond.", "A label such as Ni1 counts that element's sites, in the structure's order.", "The values with spin–orbit coupling rest on a further run, with no atom moved and the spins started along c. All the others leave it out.", "Moments that are too large can reverse the polarisation's sign, as they do in iron.", "In our tests r²SCAN made most magnetic metals' net moments too large, a few by over half. A weak moment can be several times too large, and even a large one may not be real."], "caution": "Some of these results are doubtful; see the notes after them.", "values": {"magnetic_order": "ferromagnetic", "kind_of_order_is_decided_in_this_method": true, "net_moment_μB_per_formula_unit": 6.91, "magnetisation_T": 0.66, "site_moments_μB": {"Ni1": 0.94, "Ni2": 0.91, "Ni3": 0.92, "Ni4": 0.88, "Pt1": 0.35, "Pt2": 0.36}, "spin_polarisation_at_fermi_level_percent": -75, "with_spin_orbit": {"sizes_of_spin_moments_μB": {"Ni": 0.9, "Pt": 0.36}, "net_spin_moment_μB_per_formula_unit": 6.86}, "without_it_on_the_same_k_points": {"sizes_of_spin_moments_μB": {"Ni": 0.92, "Pt": 0.36}, "net_spin_moment_μB_per_formula_unit": 6.97}, "list_of_orders": [{"order": "parallel spins", "energy_meV_per_magnetic_atom": 0}, {"order": "spins opposed in none of the Ni3–Ni4 pairs at 2.54 Å, none of the Ni2–Ni3 pairs at 2.56 Å, none of the Ni1–Ni4 pairs at 2.57 Å and all of the Ni2–Ni3 pairs at 2.60 Å (0.4 μB on only 1/3 of the Pt)", "energy_meV_per_magnetic_atom": 43}, {"order": "spins opposed in none of the Ni3–Ni4 pairs at 2.54 Å, half of the Ni2–Ni3 pairs at 2.56 Å, none of the Ni1–Ni4 pairs at 2.57 Å and half of the Ni2–Ni3 pairs at 2.60 Å (0.3 μB on only 2/3 of the Pt)", "energy_meV_per_magnetic_atom": 45}]}, "structure": {"cell": {"a": 13.182, "b": 3.666, "c": 5.146, "beta": 102.18}, "sites": [["Ni", "2a", 0, 0, 0], ["Ni", "4i", 0.1991, 0, 0.5997], ["Ni", "4i", 0.4003, 0, 0.6956], ["Ni", "4i", 0.4024, 0, 0.1966], ["Pt", "2c", 0, 0, 0.5], ["Pt", "4i", 0.1963, 0, 0.1089]], "relaxed_in": "r²SCAN", "starting_structure": "a calculated one from the Alexandria database"}, "ground_state": {"method": "r²SCAN", "program": "dft", "energy_above_hull_meV_per_atom": 5}, "notes_on_the_results": {"notes": ["By their coarse meshes of k-points, the list's energies can be several meV off.", "The polarisation is averaged over about 0.1 eV, and is negative since it favours the minority spin.", "This is the lowest state found from 47 collinear starts. The list's distances and energies, per Ni, are from rougher runs with fewer k-points, on the structure relaxed from parallel spins. With the two compared states relaxed and with the full k-points, the best other state lies 42 meV per Ni higher. The list leaves out further states, from +77 up."]}}